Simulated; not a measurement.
{"formula": "Sr2InGa", "space_group": "P2_1/m", "property": "electric field gradients and quadrupole couplings", "method": {"name": "r²SCAN", "program": "dft", "known_error": "These runs use the DFT code's usual PAW data, as the ground state did."}, "notes": ["The gradients are for atoms at rest. Vzz is the tensor's principal value of largest size. A coupling is the size of eQVzz/h, for the isotope's tabulated quadrupole moment Q (Stone, IAEA, INDC(NDS)-0833, 2021). A site's number counts its element's sites in the structure's order.", "Spin–orbit coupling is left out, which can move the gradients at and beside In. In our tests it moved some heavy elements' by next to nothing, and Bi's in Bi₂Se₃ by over half.", "The gradients are those of the magnetic state, whose order, uneven filling of the orbitals or slight distortion can give a site a gradient or an asymmetry that the structure's symmetry forbids. Where it makes a site's atoms differ, the largest is given. An NQR line leaves out the hyperfine field of that order, which would split it."], "caution": "Some of these results are doubtful; see the notes after them.", "values": {"sites": {"Sr1": {"Vzz_1e21_V_per_m2": 1.52, "asymmetry": 0.34, "isotope": "87Sr", "quadrupole_coupling_size_MHz": 11.2, "highest_NQR_line_MHz": 1.85}, "Sr2": {"Vzz_1e21_V_per_m2": 1.46, "asymmetry": 0.89, "isotope": "87Sr", "quadrupole_coupling_size_MHz": 10.8, "highest_NQR_line_MHz": 1.67}, "In": {"Vzz_1e21_V_per_m2": 11.9, "asymmetry": 0.46, "isotope": "115In", "quadrupole_coupling_size_MHz": 222, "highest_NQR_line_MHz": 36.3}, "Ga": {"Vzz_1e21_V_per_m2": 7.06, "asymmetry": 0.18, "Vzz_axis": "along c", "isotope": "69Ga", "quadrupole_coupling_size_MHz": 29.2, "highest_NQR_line_MHz": 14.7}}}, "structure": {"cell": {"a": 6.686, "b": 4.707, "c": 9.014, "beta": 109.81}, "sites": [["Sr", "2e", 0.2107, 0.25, 0.4336], ["Sr", "2e", 0.2158, 0.25, 0.9231], ["In", "2e", 0.6363, 0.25, 0.7824], ["Ga", "2e", 0.6341, 0.25, 0.2859]], "relaxed_in": "r²SCAN", "starting_structure": "a calculated one from the Alexandria database"}, "ground_state": {"method": "r²SCAN", "program": "dft", "energy_above_hull_meV_per_atom": 22, "magnetic_order": "ferrimagnetic"}, "notes_on_the_results": {"notes": ["By Löwdin's projections in the DFT code, Ga's p orbital along the axis of Vzz holds 0.70 electrons, and the two across it 0.82 each on average. These counts move charge from anions to cations, so they compare only between sites with like neighbours, and to about 0.03 electron. In our tests an imbalance of under 0.2 electron followed the gradient poorly.", "At Sr1, Sr2 and In, a coarser mesh of k-points may change the gradient by up to a quarter, or by 0.04 × 10²¹ V/m² where it is small.", "Where the asymmetry is near 1, Vzz's sign and axis say little.", "The remaining notes are on the crystal's structure and ground state.", "DFT often gives a metal weak moments that the real one lacks, so this one's may not be real."]}, "run_times": {"this_property": ["r²SCAN single point with electric field gradients (8 atoms, 1,512 k-points, spin-polarised): 2.2 min on 16 vCPUs (Intel Xeon).", "r²SCAN single point with electric field gradients on a coarser k-mesh as a check (8 atoms, 700 k-points, spin-polarised): 51 s on 16 vCPUs (Intel Xeon).", "r²SCAN single point, 2 runs (8 atoms, 336 k-points, spin-polarised): 44 to 69 s each on 16 vCPUs (AMD EPYC).", "Together these used 79 vCPU-minutes."]}}